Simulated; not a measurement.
{"material": "amorphous La₅₅Al₄₅ oxynitride with 40% N", "family": "amorphous high-κ oxides", "design": {"base": "La", "second": "Al", "second_percent": 45, "third": null, "third_percent": 0, "fourth": null, "fourth_percent": 0, "nitrogen": 40}, "nominal_atomic_percent": {"Al": 20.0, "La": 24.44, "N": 22.22, "O": 33.33}, "method": "One cell of this glass, which learned potentials quenched from the melt and DFT then relaxed. One cell's values scatter about the glass's. Springs kept the hot anions from pairing. So fast a quench leaves more disorder than a real glass has, and the composition may really crystallise or unmix. VASP then calculated the cells in r²SCAN+rVV10 at one k-point, without spin. A cell counts as relaxed if no force is over 0.15 eV/Å. A learned potential proposes how the ions follow a strain or a field, and directions in which it slides are pinned. That can leave one cell's modulus a fifth too high. The moduli are Voigt's averages, an upper bound. Neighbours are counted within 1.32 times the cation's usual distance to its three nearest anions, and their means are over the cations. The mean bond length averages each kind of bond's median. The formation energy is from the elements' crystals and molecules, whose runs had their own cutoff and k-meshes, with no correction. The electrons' responses are plain r²SCAN's. The spectrum is of independent electrons on a finer mesh, with the empty bands raised by HSE06's shift. Tauc's line is fitted where α is 30,000 to 200,000 per cm, and no gap is given where it ends well below the cells' lowest transitions. The index is at 633 nm, from ε∞ in a finite field, with that spectrum's dispersion.", "check_against_measurements": {"summary": "Against measurements on dense films and bulk glasses of oxides and oxynitrides, this method's mean error, and its root-mean-square error in a change, were: density 1% low and 5% (45 cases); Young's modulus 18% low and 21% (29 cases); index 1% high and 3% (34 cases); dielectric constant κ 3% low and 37% (76 cases); Tauc gap 13% low and 23% (31 cases, and 1 with no value). Over amorphous materials of all sorts, they were 1% high and 2% for 50 bond lengths, and 1% high and 13% for 53 coordination numbers. No formation energy or thermal conductivity was compared.", "properties": {"density": {"bar": "met", "least_change_taken_as_resolved": "12%"}, "Young's modulus": {"bar": "missed, with an error in a change of 21% (23% among films), against a bar of 11% and 64% for predicting no change", "least_change_taken_as_resolved": "26%"}, "refractive index": {"bar": "missed, with an error in a change of 4.1% among films, against a bar of 3.5% and 19% for predicting no change", "least_change_taken_as_resolved": "7%"}, "dielectric constant κ": {"bar": "missed, with an error in a change of 37% (45% among films), against a bar of 15% and 90% for predicting no change", "least_change_taken_as_resolved": "57%"}, "Tauc gap": {"bar": "missed, with an error in a change of 23%, against a bar of 9% and 39% for predicting no change", "least_change_taken_as_resolved": "26%"}, "mean bond length": {"bar": "missed, with an error in a change of 2.7% among films, against a bar of 2% and 22% for predicting no change", "least_change_taken_as_resolved": "4%"}, "mean coordination number": {"bar": "missed, with an error in a change of 13% (15% among films), against a bar of 10% and 69% for predicting no change", "least_change_taken_as_resolved": "17%"}}}, "known_limit": "In the comparison with measurements, five of nine films with much La or Zr had a calculated κ of 1.6 to 1.8 times the measured one, though two of LaLuO₃ had a third too little. So a rise in κ that comes from adding either may not be real.", "atoms_in_the_cell": {"Al": 19, "La": 25, "N": 22, "O": 33}, "density_g_per_cm3": 5.375, "youngs_modulus_gpa": 97.837, "mean_coordination": 5.386, "mean_bond_length_angstrom": 2.316, "formation_energy_ev_per_atom": -2.62, "static_dielectric_constant": 26.387, "refractive_index": 2.23, "tauc_gap_ev": 3.18, "bulk_modulus_gpa": 88.211, "shear_modulus_gpa": 37.196, "electronic_dielectric_constant": 4.699, "hse06_gap_between_levels_at_gamma_ev": 2.83, "failures": [], "structure_from_the_learned_potential": {"cubic_cell_side_angstrom": 11.457, "positions_angstrom": {"Al": [[8.703, 5.357, 9.571], [9.313, 8.718, 5.605], [4.261, 4.105, 10.973], [5.827, 5.258, 1.689], [7.129, 3.621, 10.531], [2.381, 4.471, 5.866], [6.59, 4.936, 4.118], [8.887, 4.853, 1.509], [3.411, 6.981, 0.893], [8.452, 11.338, 5.71], [1.834, 0.676, 2.42], [4.712, 1.427, 1.536], [1.096, 8.978, 1.817], [0.157, 11.145, 0.117], [11.315, 3.843, 8.377], [8.826, 2.925, 4.074], [0.721, 8.486, 6.2], [8.279, 9.653, 8.459], [11.019, 3.222, 2.816]], "La": [[2.617, 9.161, 9.591], [2.868, 3.567, 2.749], [5.985, 9.236, 6.311], [3.491, 1.534, 7.41], [0.645, 5.61, 0.119], [7.352, 7.768, 3.328], [8.11, 2.317, 7.612], [10.668, 7.528, 8.639], [5.496, 1.717, 4.749], [10.577, 10.844, 3.392], [5.962, 7.421, 10.082], [4.891, 9.637, 1.743], [5.56, 4.509, 7.236], [5.866, 0.217, 9.429], [9.188, 5.518, 6.027], [11.01, 11.194, 7.972], [2.664, 5.645, 8.809], [2.312, 1.934, 10.435], [10.06, 2.295, 11.103], [3.831, 6.859, 4.349], [0.16, 2.257, 5.652], [11.422, 6.479, 3.414], [7.688, 0.548, 1.185], [9.426, 8.453, 0.42], [2.872, 10.548, 4.859]], "N": [[10.117, 6.258, 1.373], [6.529, 9.472, 8.979], [5.943, 4.637, 0.0], [1.975, 7.383, 1.98], [9.336, 2.946, 2.076], [7.424, 3.629, 5.109], [7.704, 1.805, 10.498], [4.761, 11.179, 6.125], [3.802, 3.562, 9.172], [7.456, 5.429, 2.52], [6.249, 6.483, 5.115], [3.104, 5.523, 11.32], [3.571, 0.97, 2.95], [7.271, 4.487, 8.825], [10.095, 5.177, 8.394], [8.04, 9.824, 4.817], [5.825, 2.139, 7.222], [8.481, 11.287, 7.532], [3.764, 2.687, 0.638], [1.381, 10.453, 2.879], [9.287, 1.264, 4.901], [10.397, 4.034, 4.433]], "O": [[7.275, 9.344, 1.344], [1.445, 0.457, 6.424], [9.709, 9.59, 9.537], [4.146, 7.493, 8.738], [8.697, 8.338, 7.223], [5.02, 4.507, 3.223], [10.619, 2.276, 7.861], [10.817, 8.755, 2.35], [9.321, 7.292, 4.551], [1.18, 0.962, 0.814], [3.192, 2.953, 5.41], [11.259, 7.012, 6.372], [8.508, 7.033, 10.1], [5.384, 0.118, 0.459], [1.183, 4.037, 7.142], [2.178, 8.355, 5.293], [0.619, 1.779, 3.305], [1.14, 7.181, 9.847], [0.055, 0.532, 10.038], [10.039, 11.291, 0.93], [3.431, 0.038, 9.36], [0.922, 9.188, 7.826], [4.986, 6.883, 1.852], [4.852, 9.021, 3.99], [0.878, 9.561, 0.097], [3.51, 5.597, 6.54], [0.732, 4.14, 1.918], [0.479, 3.607, 10.032], [8.78, 4.376, 11.138], [6.247, 1.62, 2.496], [1.935, 5.195, 4.343], [10.877, 9.603, 5.556], [4.032, 8.452, 11.408]]}}, "structure_relaxed_by_dft": {"cubic_cell_side_angstrom": 11.421, "positions_angstrom": {"Al": [[8.687, 5.363, 9.55], [9.285, 8.68, 5.595], [4.246, 4.095, 10.956], [5.81, 5.254, 1.676], [7.105, 3.621, 10.471], [2.365, 4.449, 5.832], [6.569, 4.946, 4.094], [8.857, 4.836, 1.498], [3.4, 6.983, 0.901], [8.385, 11.285, 5.692], [1.837, 0.629, 2.421], [4.715, 1.424, 1.534], [1.07, 8.922, 1.845], [0.152, 11.073, 0.098], [11.289, 3.831, 8.345], [8.786, 2.912, 4.045], [0.724, 8.478, 6.178], [8.255, 9.618, 8.463], [10.973, 3.187, 2.776]], "La": [[2.62, 9.132, 9.538], [2.834, 3.531, 2.746], [5.929, 9.154, 6.371], [3.484, 1.549, 7.409], [0.653, 5.613, 0.12], [7.315, 7.773, 3.32], [8.077, 2.325, 7.571], [10.651, 7.517, 8.603], [5.501, 1.722, 4.744], [10.508, 10.812, 3.388], [5.953, 7.391, 10.118], [4.86, 9.659, 1.741], [5.58, 4.566, 7.166], [5.866, 0.22, 9.345], [9.103, 5.491, 6.028], [10.965, 11.168, 7.933], [2.678, 5.598, 8.777], [2.311, 1.915, 10.426], [10.054, 2.311, 11.049], [3.791, 6.841, 4.301], [0.181, 2.258, 5.611], [11.356, 6.448, 3.437], [7.675, 0.566, 1.138], [9.404, 8.463, 0.425], [2.884, 10.517, 4.864]], "N": [[10.097, 6.231, 1.374], [6.521, 9.437, 9.022], [5.931, 4.623, 11.416], [1.978, 7.341, 2.015], [9.282, 2.919, 2.051], [7.39, 3.638, 5.084], [7.706, 1.824, 10.397], [4.757, 11.107, 6.216], [3.808, 3.527, 9.166], [7.435, 5.432, 2.508], [6.228, 6.47, 5.13], [3.114, 5.524, 11.294], [3.591, 0.889, 2.927], [7.25, 4.528, 8.784], [10.079, 5.166, 8.388], [8.021, 9.771, 4.785], [5.801, 2.181, 7.15], [8.404, 11.242, 7.51], [3.758, 2.688, 0.665], [1.37, 10.386, 2.903], [9.203, 1.256, 4.89], [10.354, 4.019, 4.386]], "O": [[7.284, 9.338, 1.334], [1.423, 0.476, 6.407], [9.697, 9.571, 9.512], [4.195, 7.451, 8.684], [8.674, 8.315, 7.219], [4.983, 4.54, 3.209], [10.582, 2.276, 7.825], [10.757, 8.715, 2.404], [9.265, 7.246, 4.558], [1.221, 0.873, 0.808], [3.124, 2.908, 5.361], [11.215, 7.007, 6.324], [8.492, 7.034, 10.083], [5.381, 0.139, 0.439], [1.192, 4.02, 7.121], [2.203, 8.328, 5.307], [0.624, 1.758, 3.276], [1.173, 7.141, 9.753], [0.083, 0.522, 9.996], [10.0, 11.229, 0.914], [3.406, 0.026, 9.351], [0.933, 9.18, 7.796], [4.994, 6.895, 1.816], [4.817, 9.01, 3.981], [0.788, 9.451, 0.118], [3.503, 5.567, 6.486], [0.726, 4.029, 1.813], [0.51, 3.605, 9.989], [8.754, 4.378, 11.091], [6.244, 1.619, 2.492], [1.903, 5.162, 4.312], [10.839, 9.586, 5.558], [3.964, 8.47, 11.397]]}}, "run_times": ["melt and quench on the learned potential PET-MAD-S 1.6 (with VASP's single points, to correct its pressure), 6 runs (99 atoms): 5,556 to 8,285 s each on 4 vCPUs (AMD EPYC).", "r²SCAN+rVV10 relaxation in VASP, 6 runs (99 atoms): 532 to 1,629 s each on 16 vCPUs (AMD EPYC).", "r²SCAN response to a field in VASP, 4 runs (99 atoms): 2,851 to 3,689 s each on 16 vCPUs (AMD EPYC).", "r²SCAN+rVV10 force constants in VASP, 4 runs (99 atoms): 810 to 1,545 s each on 16 vCPUs (AMD EPYC).", "r²SCAN+rVV10 elastic constants in VASP, 6 runs (99 atoms): 1,373 to 2,119 s each on 16 vCPUs (AMD EPYC, Intel Xeon).", "HSE06 levels in VASP, 4 runs (99 atoms): 320 to 475 s each on 16 vCPUs (AMD EPYC).", "r²SCAN optical spectrum in VASP, 4 runs (99 atoms): 683 to 1,779 s each on 16 vCPUs (AMD EPYC, Intel Xeon)."]}